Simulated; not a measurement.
{"formula": "Sr3Ag3Ga", "space_group": "C2/m", "property": "orbital make-up of the electronic states", "method": {"name": "r²SCAN, with Löwdin's projections of the states", "program": "our DFT code", "known_error": "In our tests on 61 crystals, our DFT code and VASP agreed within 0.05 eV on a centre and 1 point on a share nine times in ten, but another choice of orbitals often changes a share by 10 to 60% of itself, and typically moves a centre by 0.1 eV, or by 0.3 for an early metal's d and 0.7 for a metal's p."}, "notes": ["Our DFT code projects the states on free atoms' orbitals, made orthogonal by Löwdin's method, and our own script averages over energy, so counts and shares are approximate.", "A shell's centre is the mean energy of the middle 80% of its filled states, over all its element's atoms, and its marks are the means around their 10% and 90% points. Its count includes its share of the bonds, so a formally empty shell has one too.", "Energies are from the Fermi level, and states are counted down to −12 eV, or −17 for Ga 4s and Ga 4p. A shell may have gaps between its marks, so its centre is a mean and needn't be a level. Weight in a distant band can pull a mark far out, and the centre too.", "Densities of states are of both spins, and are converged to about 5%, except beside narrow peaks and in dips. Those at the Fermi level are averaged over about 0.1 eV, so beside a steep edge they take in its tail.", "The rest of the states lies in shells that aren't named, such as most elements' outer s, or in no orbital, as between the atoms. Most metals' empty p shells aren't projected on, so their neighbours' counts and shares take in part of that weight.", "The empty d shell of Sr is projected on for the shares, and not for the counts.", "The d shell of Sr is wide enough to take in part of the neighbours' states, so its weight at the Fermi level can be too high."], "structure": {"cell": {"a": 11.596, "b": 4.657, "c": 15.953, "beta": 110.12}, "sites": [["Sr", "4i", 0.0376, 0, 0.3908], ["Sr", "4i", 0.1034, 0, 0.9211], ["Sr", "4i", 0.2529, 0, 0.2375], ["Ag", "4i", 0.3534, 0, 0.4587], ["Ag", "4i", 0.3956, 0, 0.9201], ["Ag", "4i", 0.4479, 0, 0.7586], ["Ga", "4i", 0.2502, 0, 0.5993]], "relaxed_in": "r²SCAN", "starting_structure": "a calculated one from the Alexandria database"}, "values": {"filled_shells": {"Ag 4d": {"electrons_per_atom": 9.9, "centre_eV": -5.03, "lower_mark_eV": -5.5, "upper_mark_eV": -4.5}, "Ga 4s": {"electrons_per_atom": 1.6, "centre_eV": -6.03, "lower_mark_eV": -7.6, "upper_mark_eV": -1.8}, "Ga 4p": {"electrons_per_atom": 2.9, "centre_eV": -1.86, "lower_mark_eV": -5.0, "upper_mark_eV": -0.2}}, "states_at_the_fermi_level_per_eV_per_atom": 0.64, "mean_states_per_eV_per_atom_in_ranges_from_the_fermi_level": {"−1.5 to 0 eV": 0.42, "−0.3 to 0 eV": 0.56, "0 to 0.3 eV": 0.65, "0 to 1.5 eV": 0.71}, "shares_at_the_fermi_level_percent": {"Sr 4d": 45, "Ga 4p": 25, "Ag 4d": 3, "Ga 4s": 1, "the rest": 26}, "states_at_the_fermi_level_per_eV_per_atom_of_its_element": {"Sr 4d": 0.68, "Ag 4d": 0.042, "Ga 4s": 0.041, "Ga 4p": 1.15}}, "ground_state": {"method": "r²SCAN", "program": "our DFT code", "energy_above_hull_meV_per_atom": 42, "magnetic_order": "none"}, "notes_on_the_results": {"notes": ["Within 1.5 eV of the Fermi level the density of states, per eV and atom and averaged over about 0.1 eV, is highest (0.93) at +1.35 eV. Within 1.5 eV of the Fermi level it is lowest (0.30) at −1.25 eV."]}, "run_times": {"this_property": ["Our DFT code, r²SCAN single point with density of states, 2 runs (14 atoms, 8×8×8 k-mesh, 15×15×15 k-mesh for the density of states): 5.1 to 5.9 min each on 16 vCPUs (Intel Xeon).", "Of these, the runs added for the analysis of the shells (methods run: r²SCAN) used 94 vCPU-minutes.", "Of these, the runs added for the analysis of the Fermi level (methods run: r²SCAN) used 81 vCPU-minutes.", "A calculation may also rest on runs that weren't added for it."]}}